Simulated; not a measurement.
{"series": "on β-Si₃N₄(0001) with 6.0 NH₂ and 6.0 NH per nm²: TaL₅ binds at N–H and loses L as HL", "what_changes": "the ligand L", "about": "These values are gathered from the members' own records, and the series may have further members that aren't given here. A pair of members is compared in the methods that have both. The methods disagree on it if two put it in opposite orders, each by more than any stated margin, and it's otherwise too close to tell if one is within that margin. Signs are counted likewise. A percentage is null where the mean size is within the margin. Agreement between methods doesn't show that they're right.", "quantities": [{"quantity": "the barrier from the lowest earlier minimum on the surface to the saddle, in eV", "methods_and_checks": ["Plane-wave PAW DFT on slabs in VASP 6.6.1, with no zero-point terms. A learned potential proposed the structures, r²SCAN+rVV10 converged them, and any other method is a single point on those. This sort of step missed our check against measurements. Against 4 measured apparent activation energies, of silanes with silica's OH and of water with Al–CH₃, with zero-point terms added, r²SCAN+rVV10 was off by 0.27 eV on average (31% of their mean size), and too low in 2. On the same structures the error was 0.26 eV (30%) in HSE06-D3(BJ), 0.28 eV (33%) in rev-vdW-DF2, 0.48 eV (56%) in RPBE. Of 5 differences over 0.3 eV between those cases, r²SCAN+rVV10 had the right sign in 3, and was off by 0.45 eV (55%) on average. One reference was measured in supercritical CO₂, and one is our slope through two measured rates. No barrier of a metal precursor, or on a nitride, was checked. As a rough test of energies, one molecule's ligand exchanges in r²SCAN+rVV10 released this share of a whole cycle's measured heat, which includes the film's condensation: 72% for Al₂O₃. These checks, and any counts of repeated searches, are from calculations in our DFT code, another code. On our DFT code's structures for 81 cases, VASP's barriers and energies differed from that code's by a mean 0.016 eV in r²SCAN+rVV10 (1.4% of their mean size), by 0.009 eV or less in HSE06-D3(BJ) and RPBE (under 1%), and by 0.031 eV in rev-vdW-DF2 (3%). In the 38 quickest of 64 cases that were repeated whole, r²SCAN+rVV10's values differed by a median 0.013 eV (1%). But three of those searches ended with another path or site, and had values up to fourfold, or 1.5 eV, apart. RPBE has no dispersion term, so can put a state that dispersion binds, as it does a large adsorbed molecule, far too high. The methods' agreement is therefore also counted without it. A value “on a cluster” is a hybrid's on the slab, corrected to the named method on a cluster that is cut from it, and so isn't independent of that hybrid's."], "members": [{"member": "F (monomer)", "r²SCAN+rVV10": 1.74, "HSE06-D3(BJ)": 1.7, "rev-vdW-DF2": 1.66, "RPBE": 1.74, "ωB97M-V on a cluster": 1.81}, {"member": "OEt (monomer)", "r²SCAN+rVV10": 0.87, "HSE06-D3(BJ)": 0.84, "rev-vdW-DF2": 0.79, "RPBE": 0.71, "ωB97M-V on a cluster": 0.95}], "agreement": {"margin": 0.03, "all methods but RPBE and ωB97M-V on a cluster": {"on_each_member's_sign": {"agree": 2, "disagree": 0}, "on_each_pair's_order": {"agree": 1, "disagree": 0}}, "all methods": {"on_each_member's_sign": {"agree": 2, "disagree": 0}, "on_each_pair's_order": {"agree": 1, "disagree": 0}}, "HSE06-D3(BJ) against r²SCAN+rVV10": {"on_each_member's_sign": {"agree": 2, "disagree": 0}, "on_each_pair's_order": {"agree": 1, "disagree": 0}, "mean_difference": -0.035, "mean_absolute_difference_as_percent_of_the_mean_size": 2.7, "mean_absolute_difference_in_changes_between_members_as_percent_of_their_mean_size": 1.1}, "rev-vdW-DF2 against r²SCAN+rVV10": {"on_each_member's_sign": {"agree": 2, "disagree": 0}, "on_each_pair's_order": {"agree": 1, "disagree": 0}, "mean_difference": -0.08, "mean_absolute_difference_as_percent_of_the_mean_size": 6.1, "mean_absolute_difference_in_changes_between_members_as_percent_of_their_mean_size": 0.0}, "RPBE against r²SCAN+rVV10": {"on_each_member's_sign": {"agree": 2, "disagree": 0}, "on_each_pair's_order": {"agree": 1, "disagree": 0}, "mean_difference": -0.08, "mean_absolute_difference_as_percent_of_the_mean_size": 6.1, "mean_absolute_difference_in_changes_between_members_as_percent_of_their_mean_size": 18.4}, "ωB97M-V on a cluster against r²SCAN+rVV10": {"on_each_member's_sign": {"agree": 2, "disagree": 0}, "on_each_pair's_order": {"agree": 1, "disagree": 0}, "mean_difference": 0.075, "mean_absolute_difference_as_percent_of_the_mean_size": 5.7, "mean_absolute_difference_in_changes_between_members_as_percent_of_their_mean_size": 1.1}}}, {"quantity": "the largest rise on the whole way from the reactants to the products, any desorption included, in eV", "methods_and_checks": ["Plane-wave PAW DFT on slabs in VASP 6.6.1, with no zero-point terms. A learned potential proposed the structures, r²SCAN+rVV10 converged them, and any other method is a single point on those. This sort of step missed our check against measurements. Against 4 measured apparent activation energies, of silanes with silica's OH and of water with Al–CH₃, with zero-point terms added, r²SCAN+rVV10 was off by 0.27 eV on average (31% of their mean size), and too low in 2. On the same structures the error was 0.26 eV (30%) in HSE06-D3(BJ), 0.28 eV (33%) in rev-vdW-DF2, 0.48 eV (56%) in RPBE. Of 5 differences over 0.3 eV between those cases, r²SCAN+rVV10 had the right sign in 3, and was off by 0.45 eV (55%) on average. One reference was measured in supercritical CO₂, and one is our slope through two measured rates. No barrier of a metal precursor, or on a nitride, was checked. As a rough test of energies, one molecule's ligand exchanges in r²SCAN+rVV10 released this share of a whole cycle's measured heat, which includes the film's condensation: 72% for Al₂O₃. These checks, and any counts of repeated searches, are from calculations in our DFT code, another code. On our DFT code's structures for 81 cases, VASP's barriers and energies differed from that code's by a mean 0.016 eV in r²SCAN+rVV10 (1.4% of their mean size), by 0.009 eV or less in HSE06-D3(BJ) and RPBE (under 1%), and by 0.031 eV in rev-vdW-DF2 (3%). In the 38 quickest of 64 cases that were repeated whole, r²SCAN+rVV10's values differed by a median 0.013 eV (1%). But three of those searches ended with another path or site, and had values up to fourfold, or 1.5 eV, apart. RPBE has no dispersion term, so can put a state that dispersion binds, as it does a large adsorbed molecule, far too high. The methods' agreement is therefore also counted without it. A value “on a cluster” is a hybrid's on the slab, corrected to the named method on a cluster that is cut from it, and so isn't independent of that hybrid's."], "members": [{"member": "F (monomer)", "r²SCAN+rVV10": 1.84, "HSE06-D3(BJ)": 1.7, "rev-vdW-DF2": 1.66, "RPBE": 1.74, "ωB97M-V on a cluster": 1.81}, {"member": "OEt (monomer)", "r²SCAN+rVV10": 1.27, "HSE06-D3(BJ)": 1.05, "rev-vdW-DF2": 1.11, "RPBE": 1.51, "ωB97M-V on a cluster": 1.18}], "agreement": {"margin": 0.03, "all methods but RPBE and ωB97M-V on a cluster": {"on_each_member's_sign": {"agree": 2, "disagree": 0}, "on_each_pair's_order": {"agree": 1, "disagree": 0}}, "all methods": {"on_each_member's_sign": {"agree": 2, "disagree": 0}, "on_each_pair's_order": {"agree": 1, "disagree": 0}}, "HSE06-D3(BJ) against r²SCAN+rVV10": {"on_each_member's_sign": {"agree": 2, "disagree": 0}, "on_each_pair's_order": {"agree": 1, "disagree": 0}, "mean_difference": -0.18, "mean_absolute_difference_as_percent_of_the_mean_size": 11.6, "mean_absolute_difference_in_changes_between_members_as_percent_of_their_mean_size": 14.0}, "rev-vdW-DF2 against r²SCAN+rVV10": {"on_each_member's_sign": {"agree": 2, "disagree": 0}, "on_each_pair's_order": {"agree": 1, "disagree": 0}, "mean_difference": -0.17, "mean_absolute_difference_as_percent_of_the_mean_size": 10.9, "mean_absolute_difference_in_changes_between_members_as_percent_of_their_mean_size": 3.5}, "RPBE against r²SCAN+rVV10": {"on_each_member's_sign": {"agree": 2, "disagree": 0}, "on_each_pair's_order": {"agree": 1, "disagree": 0}, "mean_difference": 0.07, "mean_absolute_difference_as_percent_of_the_mean_size": 10.9, "mean_absolute_difference_in_changes_between_members_as_percent_of_their_mean_size": 59.6}, "ωB97M-V on a cluster against r²SCAN+rVV10": {"on_each_member's_sign": {"agree": 2, "disagree": 0}, "on_each_pair's_order": {"agree": 1, "disagree": 0}, "mean_difference": -0.06, "mean_absolute_difference_as_percent_of_the_mean_size": 3.9, "mean_absolute_difference_in_changes_between_members_as_percent_of_their_mean_size": 10.5}}}, {"quantity": "the saddle's energy from the gas, in eV", "methods_and_checks": ["Plane-wave PAW DFT on slabs in VASP 6.6.1, with no zero-point terms. A learned potential proposed the structures, r²SCAN+rVV10 converged them, and any other method is a single point on those. This sort of step missed our check against measurements. Against 4 measured apparent activation energies, of silanes with silica's OH and of water with Al–CH₃, with zero-point terms added, r²SCAN+rVV10 was off by 0.27 eV on average (31% of their mean size), and too low in 2. On the same structures the error was 0.26 eV (30%) in HSE06-D3(BJ), 0.28 eV (33%) in rev-vdW-DF2, 0.48 eV (56%) in RPBE. Of 5 differences over 0.3 eV between those cases, r²SCAN+rVV10 had the right sign in 3, and was off by 0.45 eV (55%) on average. One reference was measured in supercritical CO₂, and one is our slope through two measured rates. No barrier of a metal precursor, or on a nitride, was checked. As a rough test of energies, one molecule's ligand exchanges in r²SCAN+rVV10 released this share of a whole cycle's measured heat, which includes the film's condensation: 72% for Al₂O₃. These checks, and any counts of repeated searches, are from calculations in our DFT code, another code. On our DFT code's structures for 81 cases, VASP's barriers and energies differed from that code's by a mean 0.016 eV in r²SCAN+rVV10 (1.4% of their mean size), by 0.009 eV or less in HSE06-D3(BJ) and RPBE (under 1%), and by 0.031 eV in rev-vdW-DF2 (3%). In the 38 quickest of 64 cases that were repeated whole, r²SCAN+rVV10's values differed by a median 0.013 eV (1%). But three of those searches ended with another path or site, and had values up to fourfold, or 1.5 eV, apart. RPBE has no dispersion term, so can put a state that dispersion binds, as it does a large adsorbed molecule, far too high. The methods' agreement is therefore also counted without it. A value “on a cluster” is a hybrid's on the slab, corrected to the named method on a cluster that is cut from it, and so isn't independent of that hybrid's."], "members": [{"member": "F (monomer)", "r²SCAN+rVV10": -0.19, "HSE06-D3(BJ)": -0.26, "rev-vdW-DF2": -0.05, "RPBE": 0.85, "ωB97M-V on a cluster": -0.23}, {"member": "OEt (monomer)", "r²SCAN+rVV10": -0.6, "HSE06-D3(BJ)": -0.65, "rev-vdW-DF2": -0.42, "RPBE": 1.51, "ωB97M-V on a cluster": -0.59}], "agreement": {"margin": 0.03, "all methods but RPBE and ωB97M-V on a cluster": {"on_each_member's_sign": {"agree": 2, "disagree": 0}, "on_each_pair's_order": {"agree": 1, "disagree": 0}}, "all methods": {"on_each_member's_sign": {"agree": 0, "disagree": 2}, "on_each_pair's_order": {"agree": 0, "disagree": 1}}, "HSE06-D3(BJ) against r²SCAN+rVV10": {"on_each_member's_sign": {"agree": 2, "disagree": 0}, "on_each_pair's_order": {"agree": 1, "disagree": 0}, "mean_difference": -0.06, "mean_absolute_difference_as_percent_of_the_mean_size": 15.2, "mean_absolute_difference_in_changes_between_members_as_percent_of_their_mean_size": 4.9}, "rev-vdW-DF2 against r²SCAN+rVV10": {"on_each_member's_sign": {"agree": 2, "disagree": 0}, "on_each_pair's_order": {"agree": 1, "disagree": 0}, "mean_difference": 0.16, "mean_absolute_difference_as_percent_of_the_mean_size": 40.5, "mean_absolute_difference_in_changes_between_members_as_percent_of_their_mean_size": 9.8}, "RPBE against r²SCAN+rVV10": {"on_each_member's_sign": {"agree": 0, "disagree": 2}, "on_each_pair's_order": {"agree": 0, "disagree": 1}, "mean_difference": 1.57, "mean_absolute_difference_as_percent_of_the_mean_size": 398.7, "mean_absolute_difference_in_changes_between_members_as_percent_of_their_mean_size": 261.0}, "ωB97M-V on a cluster against r²SCAN+rVV10": {"on_each_member's_sign": {"agree": 2, "disagree": 0}, "on_each_pair's_order": {"agree": 1, "disagree": 0}, "mean_difference": -0.015, "mean_absolute_difference_as_percent_of_the_mean_size": 6.3, "mean_absolute_difference_in_changes_between_members_as_percent_of_their_mean_size": 12.2}}}, {"quantity": "the adsorption energy, in eV", "methods_and_checks": ["Plane-wave PAW DFT on slabs in VASP 6.6.1, with no zero-point terms. A learned potential proposed the structures, r²SCAN+rVV10 converged them, and any other method is a single point on those. This sort of step missed our check against measurements. Against 4 measured apparent activation energies, of silanes with silica's OH and of water with Al–CH₃, with zero-point terms added, r²SCAN+rVV10 was off by 0.27 eV on average (31% of their mean size), and too low in 2. On the same structures the error was 0.26 eV (30%) in HSE06-D3(BJ), 0.28 eV (33%) in rev-vdW-DF2, 0.48 eV (56%) in RPBE. Of 5 differences over 0.3 eV between those cases, r²SCAN+rVV10 had the right sign in 3, and was off by 0.45 eV (55%) on average. One reference was measured in supercritical CO₂, and one is our slope through two measured rates. No barrier of a metal precursor, or on a nitride, was checked. As a rough test of energies, one molecule's ligand exchanges in r²SCAN+rVV10 released this share of a whole cycle's measured heat, which includes the film's condensation: 72% for Al₂O₃. These checks, and any counts of repeated searches, are from calculations in our DFT code, another code. On our DFT code's structures for 81 cases, VASP's barriers and energies differed from that code's by a mean 0.016 eV in r²SCAN+rVV10 (1.4% of their mean size), by 0.009 eV or less in HSE06-D3(BJ) and RPBE (under 1%), and by 0.031 eV in rev-vdW-DF2 (3%). In the 38 quickest of 64 cases that were repeated whole, r²SCAN+rVV10's values differed by a median 0.013 eV (1%). But three of those searches ended with another path or site, and had values up to fourfold, or 1.5 eV, apart. RPBE has no dispersion term, so can put a state that dispersion binds, as it does a large adsorbed molecule, far too high. The methods' agreement is therefore also counted without it. A value “on a cluster” is a hybrid's on the slab, corrected to the named method on a cluster that is cut from it, and so isn't independent of that hybrid's."], "members": [{"member": "F (monomer)", "r²SCAN+rVV10": -1.93, "HSE06-D3(BJ)": -1.96, "rev-vdW-DF2": -1.71, "RPBE": -0.89, "ωB97M-V on a cluster": -2.04}, {"member": "OEt (monomer)", "r²SCAN+rVV10": -1.46, "HSE06-D3(BJ)": -1.49, "rev-vdW-DF2": -1.21, "RPBE": 0.79, "ωB97M-V on a cluster": -1.54}], "agreement": {"margin": 0.03, "all methods but RPBE and ωB97M-V on a cluster": {"on_each_member's_sign": {"agree": 2, "disagree": 0}, "on_each_pair's_order": {"agree": 1, "disagree": 0}}, "all methods": {"on_each_member's_sign": {"agree": 1, "disagree": 1}, "on_each_pair's_order": {"agree": 1, "disagree": 0}}, "HSE06-D3(BJ) against r²SCAN+rVV10": {"on_each_member's_sign": {"agree": 2, "disagree": 0}, "on_each_pair's_order": {"agree": 1, "disagree": 0}, "mean_difference": -0.03, "mean_absolute_difference_as_percent_of_the_mean_size": 1.8, "mean_absolute_difference_in_changes_between_members_as_percent_of_their_mean_size": 0.0}, "rev-vdW-DF2 against r²SCAN+rVV10": {"on_each_member's_sign": {"agree": 2, "disagree": 0}, "on_each_pair's_order": {"agree": 1, "disagree": 0}, "mean_difference": 0.235, "mean_absolute_difference_as_percent_of_the_mean_size": 13.9, "mean_absolute_difference_in_changes_between_members_as_percent_of_their_mean_size": 6.4}, "RPBE against r²SCAN+rVV10": {"on_each_member's_sign": {"agree": 1, "disagree": 1}, "on_each_pair's_order": {"agree": 1, "disagree": 0}, "mean_difference": 1.65, "mean_absolute_difference_as_percent_of_the_mean_size": 97.1, "mean_absolute_difference_in_changes_between_members_as_percent_of_their_mean_size": 257.4}, "ωB97M-V on a cluster against r²SCAN+rVV10": {"on_each_member's_sign": {"agree": 2, "disagree": 0}, "on_each_pair's_order": {"agree": 1, "disagree": 0}, "mean_difference": -0.095, "mean_absolute_difference_as_percent_of_the_mean_size": 5.6, "mean_absolute_difference_in_changes_between_members_as_percent_of_their_mean_size": 6.4}}}, {"quantity": "the reaction energy, in eV", "methods_and_checks": ["Plane-wave PAW DFT on slabs in VASP 6.6.1, with no zero-point terms. A learned potential proposed the structures, r²SCAN+rVV10 converged them, and any other method is a single point on those. This sort of step missed our check against measurements. Against 4 measured apparent activation energies, of silanes with silica's OH and of water with Al–CH₃, with zero-point terms added, r²SCAN+rVV10 was off by 0.27 eV on average (31% of their mean size), and too low in 2. On the same structures the error was 0.26 eV (30%) in HSE06-D3(BJ), 0.28 eV (33%) in rev-vdW-DF2, 0.48 eV (56%) in RPBE. Of 5 differences over 0.3 eV between those cases, r²SCAN+rVV10 had the right sign in 3, and was off by 0.45 eV (55%) on average. One reference was measured in supercritical CO₂, and one is our slope through two measured rates. No barrier of a metal precursor, or on a nitride, was checked. As a rough test of energies, one molecule's ligand exchanges in r²SCAN+rVV10 released this share of a whole cycle's measured heat, which includes the film's condensation: 72% for Al₂O₃. These checks, and any counts of repeated searches, are from calculations in our DFT code, another code. On our DFT code's structures for 81 cases, VASP's barriers and energies differed from that code's by a mean 0.016 eV in r²SCAN+rVV10 (1.4% of their mean size), by 0.009 eV or less in HSE06-D3(BJ) and RPBE (under 1%), and by 0.031 eV in rev-vdW-DF2 (3%). In the 38 quickest of 64 cases that were repeated whole, r²SCAN+rVV10's values differed by a median 0.013 eV (1%). But three of those searches ended with another path or site, and had values up to fourfold, or 1.5 eV, apart. RPBE has no dispersion term, so can put a state that dispersion binds, as it does a large adsorbed molecule, far too high. The methods' agreement is therefore also counted without it. A value “on a cluster” is a hybrid's on the slab, corrected to the named method on a cluster that is cut from it, and so isn't independent of that hybrid's."], "members": [{"member": "F (monomer)", "note": "In RPBE another of its products lies lower.", "r²SCAN+rVV10": -0.32, "HSE06-D3(BJ)": -0.47, "rev-vdW-DF2": -0.1, "RPBE": 1.0}, {"member": "OEt (monomer)", "r²SCAN+rVV10": -0.19, "HSE06-D3(BJ)": -0.43, "rev-vdW-DF2": -0.1, "RPBE": 0.93, "ωB97M-V on a cluster": -0.36}], "agreement": {"margin": 0.03, "all methods but RPBE and ωB97M-V on a cluster": {"on_each_member's_sign": {"agree": 2, "disagree": 0}, "on_each_pair's_order": {"agree": 0, "disagree": 0, "too_close_to_tell": 1}}, "all methods": {"on_each_member's_sign": {"agree": 0, "disagree": 2}, "on_each_pair's_order": {"agree": 0, "disagree": 1}}, "HSE06-D3(BJ) against r²SCAN+rVV10": {"on_each_member's_sign": {"agree": 2, "disagree": 0}, "on_each_pair's_order": {"agree": 1, "disagree": 0}, "mean_difference": -0.195, "mean_absolute_difference_as_percent_of_the_mean_size": 76.5, "mean_absolute_difference_in_changes_between_members_as_percent_of_their_mean_size": 69.2}, "rev-vdW-DF2 against r²SCAN+rVV10": {"on_each_member's_sign": {"agree": 2, "disagree": 0}, "on_each_pair's_order": {"agree": 0, "disagree": 0, "too_close_to_tell": 1}, "mean_difference": 0.155, "mean_absolute_difference_as_percent_of_the_mean_size": 60.8, "mean_absolute_difference_in_changes_between_members_as_percent_of_their_mean_size": 100.0}, "RPBE against r²SCAN+rVV10": {"on_each_member's_sign": {"agree": 0, "disagree": 2}, "on_each_pair's_order": {"agree": 0, "disagree": 1}, "mean_difference": 1.22, "mean_absolute_difference_as_percent_of_the_mean_size": 478.4, "mean_absolute_difference_in_changes_between_members_as_percent_of_their_mean_size": 153.8}}}]}